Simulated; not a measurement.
{"formula": "Ba3NiOs2O9", "space_group": "P-3m1", "property": "band gap", "method": {"name": "HSE06, without phonons or spin–orbit coupling", "program": "dft", "known_error": "In our tests on 44 magnetic insulators of 3d metals, HSE06 missed the measured gap, mostly an edge of absorption, by 0.7 eV on average, and was usually too wide."}, "notes": ["Whether the gap is direct is judged in the zone of the magnetic cell, which is twice as large as the crystal's primitive cell and folds its bands.", "Spin–orbit coupling, which is left out, may change this gap.", "An atomic sphere holds only a third to three quarters of a 4d or 5d ion's spin.", "The remaining notes are on the crystal's structure and ground state.", "The magnetic orders were compared without spin–orbit coupling, which is strong on Os, and can change which is lowest.", "r²SCAN+U can choose the wrong magnetic order, or give one to a crystal that really has none."], "caution": "Some of these results are doubtful; see the notes after them.", "values": {"band_gap_eV": 2.39, "gap_type": "direct", "least_direct_gap_eV": 2.39, "band_gap_with_spin_orbit_eV": null, "sizes_of_the_largest_moments_within_atomic_spheres_μB": {"Ni": 1.76, "Os": 1.31, "O": 0.18}}, "structure": {"cell": {"a": 5.695, "c": 6.987}, "sites": [["Ba", "1a", 0, 0, 0], ["Ba", "2d", "1/3", "2/3", 0.3419], ["Ni", "1b", 0, 0, 0.5], ["Os", "2d", "1/3", "2/3", 0.8336], ["O", "3e", 0.5, 0, 0], ["O", "6i", 0.1726, 0.8274, 0.6758]], "relaxed_in": "r²SCAN+U (U = 2.4 eV on Ni)", "starting_structure": "a calculated one, made by putting other elements into a structure from the Materials Project or the Crystallography Open Database and relaxing it with the learned potential PET-OMat"}, "ground_state": {"method": "r²SCAN+U", "program": "dft", "energy_above_hull_meV_per_atom": 0, "band_gap_eV": 1.15, "band_gap_with_spin_orbit_eV": 0.97, "magnetic_order": "antiferromagnetic"}, "notes_on_the_results": {"notes": ["HSE06 can hold up moments and open a false gap in a compound of a 4d or 5d metal that is really a metal, as many ruthenates and molybdates are.", "HSE06 with spin–orbit coupling isn't set up here for magnets. The change that the coupling makes in r²SCAN+U would leave a gap of 2.22 eV, but what it does to this partly filled shell there needn't hold in HSE06.", "The remaining notes are on the crystal's structure and ground state.", "The ground state's band edges weren't searched for again with spin–orbit coupling, so its gap with that may be too wide."]}, "run_times": {"this_property": ["HSE06 single point with band energies (30 atoms, 36 k-points, bands at 3 k-points, spin-polarised): 2.8 min on 16 vCPUs (Intel Xeon)."]}}